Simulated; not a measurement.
{"fragment": "CH3NH2", "formula": "CH5N", "face": "Mo(110)", "about": "Part of a network of reactions for the thermal atomic layer deposition of Mo on itself. The slab was cut from the crystal at rev-vdW-DF2's lattice (a = 3.149 Å), and is 6.7 Å thick, with its lowest 50% of atoms held. In rev-vdW-DF2's tests of this slab with Cl, CO and an adatom, a finer k-mesh than the energies' moved an energy of adsorption by up to 0.03 eV (1.5%), a wider cell (where the site was the same) by 0.02 eV (0.8%), and more held layers by 0.02 eV (0.9%), where the percentages are of those energies' mean size. ", "method": "Plane-wave PAW DFT. rev-vdW-DF2 made the structures and vibrations, from starts that learned potentials proposed, and r²SCAN+rVV10, optB88-vdW and RPBE are single points on those structures. optB88-vdW is close kin to rev-vdW-DF2, so their agreement shows little, and RPBE has no dispersion, so it binds large fragments too weakly. A star marks what is adsorbed. Each fragment is alone in its cell on a clean face, where a film that grows is crowded and rough. Energies are electronic, with no zero-point energy unless they say so. The slab is Mo64, with its lowest 32 atoms held, in a cell of 1.12 nm² by 25 Å, with a dipole correction. Its k-mesh is 2×2 shifted for structures and 3×3 for energies, which are extrapolated from a Gaussian smearing of 0.2 eV. Each energy had a search for lower electronic states. rev-vdW-DF2's also tested for a magnet, and the other methods have spin only where it found one. Free molecules and solids were relaxed in rev-vdW-DF2 too, in cells and meshes of their own, and each method has one cutoff for them and the slab. Atoms count as bonded within 1.22 times the sum of their covalent radii plus 0.1 Å, and hollows of different stacking aren't told apart. Wavenumbers are with the slab held still, so by the reduced mass the stretch of a bond to one of its atoms is too low, by up to about half where that atom is much the lighter.", "search": "The learned potential PET-MAD relaxed 40 starts, which were made by docking it at random sites. It then tried 16 changes to the lowest. Another learned potential relaxed 96 more starts. DFT relaxed 4 of the proposed structures.", "known_errors": ["Against 9 binding energies of H, O and small molecules on Ru, Rh and Ir, derived from measurements, the mean absolute error was 0.33 eV (29% of the mean size) in rev-vdW-DF2, 0.49 (43%) in r²SCAN+rVV10, 0.33 (29%) in optB88-vdW and 0.29 (25%) in RPBE. In rev-vdW-DF2, all of them were too strong. RPBE's error is mostly that of NH₃ and two alkanes, which it binds too weakly or not at all. In rev-vdW-DF2, 7 differences between them of over 0.2 eV (0.61 on average) were 25% off, and 100% had the right sign. So rev-vdW-DF2 missed our pass mark (0.2 eV and 25%, with differences under 50% off and 85% right in sign). Trends between faces are barely tested. No measured case had a halogen, a precursor or a large ligand, or was on Mo or a compound.", "A random 75 early fragments were searched again, about three times as hard and from another seed. In rev-vdW-DF2 that found a state over 0.1 eV lower (3% of a mean formation energy) in 6 of them, by at most 0.8 eV. The larger ones among them had had about 50 to 65 starts on PET-MAD, where later ones have 112."], "adsorption_energy_eV": {"reaction": "CH3NH2(g) → CH3NH2*", "rev-vdW-DF2": -1.28, "r²SCAN+rVV10": -1.39, "optB88-vdW": -1.3, "RPBE": -0.66, "range": "0.73 eV, 63% of their mean size (0.11 eV without RPBE)", "signs": "agree"}, "formation_energy_eV": {"reaction": "CH4(g) + NH3(g) → CH3NH2* + H2(g)", "rev-vdW-DF2": -0.25, "r²SCAN+rVV10": -0.24, "optB88-vdW": -0.27, "RPBE": 0.51, "range": "0.78 eV, 246% of their mean size (0.03 eV without RPBE)", "signs": "differ, but only by RPBE's"}, "desorption": {"about": "Whole, by detailed balance with an ideal gas, assuming that every collision sticks with no barrier, on 15 sites a nm². It may react sooner. The adsorbate's atoms vibrate harmonically on a rigid slab, with imaginary modes and those under 50 cm⁻¹ raised to that, which understates the entropy of what is loosely bound.", "°C": [200, 300, 400], "rev-vdW-DF2_zero_point_change_on_adsorbing_eV": 0.07, "free_energy_of_adsorption_at_10_Pa_eV": {"rev-vdW-DF2": [-0.06, 0.18, 0.42], "r²SCAN+rVV10": [-0.17, 0.07, 0.31], "optB88-vdW": [-0.08, 0.16, 0.4], "RPBE": [0.57, 0.81, 1.05]}, "log10_rate_constant_per_s": {"rev-vdW-DF2": [3.5, 5.7, 7.2], "r²SCAN+rVV10": [2.4, 4.8, 6.4], "optB88-vdW": [3.3, 5.5, 7.1], "RPBE": [10.3, 11.3, 11.9], "range": [7.9, 6.5, 5.5], "range_without_RPBE": [1.1, 0.9, 0.8]}}, "in_rev-vdW-DF2": {"bonded": "N to 1 Mo", "bonds_to_the_slab_Å": {"N5–Mo(s)": [2.3]}, "own_bonds_Å": {"C1–H2": 1.1, "C1–H3": 1.1, "C1–H4": 1.1, "C1–N5": 1.48, "N5–H6": 1.03, "N5–H7": 1.03}, "bader_charge_e": 0.04, "bader_charges_e": {"C1": 0.3, "H2": 0.02, "H3": 0.02, "H4": 0.01, "N5": -1.04, "H6": 0.36, "H7": 0.36}, "work_function_eV": {"clean": 4.84, "with_it": 4.05}, "d_band_centre_of_the_bonded_atoms_when_clean_eV": -0.21, "largest_move_of_a_slab_atom_Å": 0.14, "wavenumbers_cm-1": "25 64 102 187 234 322 515 953 960 998 1169 1284 1393 1428 1442 1563 2924 2999 3011 3317 3384", "structure_Å": "C1 0.00 0.00 3.24; H2 -0.02 -1.07 2.99; H3 0.99 0.40 2.98; H4 -0.18 0.13 4.32; N5 -1.03 0.70 2.43; H6 -1.96 0.35 2.67; H7 -1.03 1.70 2.67; Mo(s) -0.97 0.66 0.14"}, "run_times": ["a search for a fragment's poses with the learned potential PET-MAD (71 atoms): 87 s on 16 vCPUs (AMD EPYC).", "relaxations with a learned potential, and not DFT (71 atoms): 11 s on one shared H100.", "rev-vdW-DF2 relaxation of a slab, 5 runs (64 to 71 atoms): 29 to 272 s each on 16 vCPUs (AMD EPYC).", "rev-vdW-DF2 single point on a slab, with a search for lower electronic states, 3 runs (64 to 71 atoms): 20 to 281 s each on 16 vCPUs (AMD EPYC).", "r²SCAN+rVV10 single point on a slab, with a search for lower electronic states, 2 runs (64 to 71 atoms): 124 to 166 s each on 16 vCPUs (AMD EPYC).", "optB88-vdW single point on a slab, with a search for lower electronic states, 2 runs (64 to 71 atoms): 41 to 48 s each on 16 vCPUs (AMD EPYC).", "RPBE single point on a slab, with a search for lower electronic states, 2 runs (64 to 71 atoms): 38 to 45 s each on 16 vCPUs (AMD EPYC).", "rev-vdW-DF2 force constants of an adsorbate by finite differences in the DFT code, 2 runs (71 atoms): 204 to 330 s each on 16 vCPUs (AMD EPYC)."]}